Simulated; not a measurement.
{"formula": "Pb2O3", "space_group": "P2_1/c", "property": "vacancy", "of": {"defect": "O vacancy", "site": ["O", "4e", 0.3677, 0.1271, 0.762], "charge": 0}, "method": {"name": "r²SCAN supercell, relaxed in a fixed cell", "program": "dft", "known_error": "In 25 pure metals the vacancy's energy was 0.3 eV from the measured one on average and up to 1.1 eV off, and O's in twelve oxides 0.8 eV and up to 1.9; no alloy or metallic compound was checked, and of magnetic compounds only two oxides, whose O vacancies were 0.3 and 0.9 eV too high."}, "notes": ["It is in a supercell of 80 atoms that repeats every 10.3 Å.", "In the compound the chemical potential of O is at most its element's, and wherever it is lower, the vacancy costs less by as much.", "Only the neutral defect was calculated, though in a crystal with a gap a charged one may cost less.", "An element's sites are numbered in the order in which the structure lists them.", "The values leave out spin–orbit coupling.", "The remaining notes are on the crystal's structure and ground state.", "The gap in r²SCAN is typically 20 to 30% too narrow, by our tests."], "caution": "The crystal's structure or ground state is in some doubt; see the notes after the results.", "values": {"formation_energy_with_its_atom_put_in_its_element_eV": 1.42, "the_same_with_no_atom_moved_eV": 2.46, "element_as": "O₂ molecules", "change_of_net_moment_muB": 0.0}, "structure": {"cell": {"a": 7.603, "b": 5.672, "c": 7.878, "beta": 113.01}, "sites": [["Pb", "4e", 0.0872, 0.2457, 0.1165], ["Pb", "4e", 0.3876, 0.7421, 0.8498], ["O", "4e", 0.063, 0.0695, 0.3584], ["O", "4e", 0.1906, 0.5899, 0.5511], ["O", "4e", 0.3677, 0.1271, 0.762]], "relaxed_in": "r²SCAN", "starting_structure": "a calculated one from the Materials Project"}, "ground_state": {"method": "r²SCAN", "program": "dft", "energy_above_hull_meV_per_atom": 9, "magnetic_order": "none"}, "notes_on_the_results": {"notes": ["Of the sites that DFT relaxed, the cheapest is O3.", "Relaxing moves the nearest atoms: 3 Pb by between 0.34 Å inwards and 0.37 Å outwards. The distances that shorten by 0.4 Å or more, to under 3.6 Å, are 1 O–Pb from 3.34 to 2.65 Å, 1 O–Pb from 3.06 to 2.66 Å and 1 O–Pb from 3.34 to 2.77 Å.", "The crystal's gap in r²SCAN is 1.41 eV, and the vacancy leaves no level deep in it, and no free electrons or holes. Its filled levels lie in the valence band or near it, so any electrons that it frees have gone there.", "A learned potential (PET-OMat) gave DFT its first guesses, and found no other low minimum by pushing the atoms around this vacancy. From the undistorted crystal, DFT reached the same energy. Also relaxed: O2 from a pushed guess, 0.47 eV higher (its largest move is Pb's 0.36 Å and its tightest new contact is O–Pb at 2.47 Å); O2 from its first guess, 0.61 eV higher (its largest move is Pb's 0.38 Å, its tightest new contact is O–Pb at 2.39 Å and its highest filled level lies about 0.3 eV above the valence band); O1, 0.95 eV higher (its largest move is O's 0.37 Å and its tightest new contact is O–Pb at 2.58 Å).", "The remaining notes are on the crystal's structure and ground state.", "Learned potentials relaxed some other structures of this formula and put them higher, and DFT didn't calculate them, so one may still be lower."]}, "run_times": {"this_property": ["The learned potential PET-OMat, relaxations of a supercell with a vacancy (79 atoms, 3 defect positions): 91 s on 16 vCPUs (Intel Xeon).", "r²SCAN relaxation in a fixed cell, 8 runs (9 k-points): from 5.1 min (79 atoms, 11 steps) to 19 min (79 atoms, 8 steps) on 16 vCPUs, summing to 92 min.", "r²SCAN single point, 18 runs (79 atoms): from 28 s (9 k-points) to 5.9 min (9 k-points, spin-polarised) on 16 vCPUs, summing to 46 min.", "r²SCAN single point, 2 runs (20 atoms): 17 s (36 k-points) and 47 s (64 k-points) on 4 vCPUs (Intel Xeon).", "Together these used 37 vCPU-hours.", "Its runs, timed or not, include those on the perfect crystal, but not any shared ones behind its element's energy."]}}